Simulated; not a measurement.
{"material": "amorphous Fe₅₈B₂₆Ta₁₆", "nominal_atomic_percent": {"B": 26.0, "Fe": 58.0, "Ta": 16.0}, "how_its_cells_were_made": "The learned potential PET-OMat-S 1.0 cooled 4 melts of about 100 atoms (starting temperature 3600 to 3900 K) at 98 to 110 K/ps, with its pressure corrected to DFT's, to 45% of their starting temperature, and then to 300 K in a few ps. VASP, in r²SCAN at one k-point, with collinear spin from a ferromagnetic start, then relaxed each glass's atoms and volume at 0 K. So fast a quench leaves more disorder than a real glass has, and the composition may really crystallise or unmix.", "cell": "Number 1 of 4. One cell's values scatter about the glass's.", "atoms_in_the_cell": {"B": 26, "Fe": 58, "Ta": 16}, "structure": {"method": "A learned potential's quench, relaxed in r²SCAN by VASP.", "cubic_cell_side_angstrom": 10.358, "positions_angstrom": {"B": [[8.3, 1.23, 0.23], [1.03, 6.63, 0.04], [1.35, 3.21, 0.79], [5.24, 0.51, 8.31], [4.23, 0.99, 6.87], [2.85, 0.51, 7.96], [7.77, 5.34, 1.08], [2.83, 6.52, 9.93], [6.71, 6.05, 5.88], [3.49, 8.23, 9.57], [10.2, 3.97, 3.44], [7.5, 0.28, 5.5], [9.41, 7.47, 6.72], [0.97, 0.45, 7.64], [9.21, 7.51, 3.0], [6.67, 5.8, 4.07], [8.31, 1.0, 4.13], [10.28, 2.72, 2.1], [8.96, 8.78, 1.81], [2.35, 6.56, 5.16], [2.11, 3.26, 7.41], [3.18, 7.07, 6.71], [3.64, 4.87, 9.59], [4.89, 8.24, 2.99], [10.06, 4.88, 7.46], [2.86, 5.55, 3.76]], "Fe": [[0.54, 8.76, 2.48], [5.76, 9.92, 6.4], [4.53, 6.64, 8.7], [8.48, 6.75, 4.86], [4.52, 7.55, 0.93], [6.03, 9.85, 3.88], [8.06, 3.18, 1.18], [9.96, 2.51, 10.31], [4.1, 3.05, 5.98], [6.22, 7.7, 4.68], [10.02, 6.61, 8.78], [8.02, 2.35, 8.69], [9.27, 6.83, 0.85], [8.42, 2.87, 3.5], [7.82, 9.59, 0.37], [4.62, 1.63, 2.12], [0.73, 6.4, 6.48], [8.55, 5.28, 3.01], [5.85, 9.0, 9.33], [4.0, 9.03, 7.72], [1.93, 7.37, 8.38], [10.26, 8.97, 7.67], [9.82, 0.26, 5.9], [10.27, 8.75, 0.05], [8.27, 8.22, 8.66], [4.12, 3.8, 3.34], [9.78, 0.43, 9.19], [7.09, 1.1, 2.19], [3.13, 5.12, 7.46], [8.23, 2.19, 5.93], [1.7, 3.58, 2.78], [7.1, 4.13, 5.31], [1.77, 9.61, 9.15], [2.12, 1.48, 6.22], [6.15, 2.08, 7.14], [1.38, 10.28, 4.06], [7.63, 0.13, 7.91], [7.96, 8.75, 6.22], [9.5, 4.39, 5.44], [3.48, 9.8, 2.61], [6.12, 7.51, 7.21], [0.19, 2.02, 4.3], [6.89, 6.69, 9.75], [5.7, 9.63, 1.48], [3.88, 0.21, 5.01], [9.4, 0.66, 1.99], [1.65, 1.78, 9.23], [10.3, 8.36, 4.92], [4.77, 6.17, 2.96], [3.42, 2.99, 0.65], [4.08, 8.22, 5.1], [6.44, 4.2, 2.78], [2.74, 7.64, 3.19], [2.17, 8.26, 0.83], [2.84, 1.86, 3.81], [10.27, 4.73, 1.22], [8.42, 9.35, 3.78], [8.26, 5.89, 7.14]], "Ta": [[6.99, 7.33, 2.18], [3.95, 2.69, 8.55], [5.94, 1.95, 4.44], [2.68, 5.39, 1.44], [6.08, 1.78, 10.17], [3.81, 0.13, 10.24], [4.54, 5.58, 5.42], [1.33, 4.54, 9.2], [1.51, 0.93, 1.47], [10.24, 2.59, 7.38], [5.55, 4.73, 0.49], [1.79, 4.1, 5.29], [6.09, 4.56, 7.79], [0.59, 6.14, 3.52], [1.95, 9.05, 6.27], [8.58, 4.65, 9.39]]}}, "density": {"method": "The volume that VASP's r²SCAN gave after the learned potential's quench.", "known_error": "Against 31 measured amorphous metals it was 3% high on average, and its root-mean-square error in a change was 9%.", "g_per_cm3": 9.59}}